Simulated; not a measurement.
{"series": "Core levels after adsorption of SiHx on bare NiSi(010), in the setting Pnma, whose b is the shortest axis", "what_changes": "the number of H", "about": "These values are gathered from the members' own records, and the series may have further members that aren't given here. A pair of members is compared in the methods that have both. The methods disagree on it if two put it in opposite orders, each by more than any stated margin, and it's otherwise too close to tell if one is within that margin. Signs are counted likewise. A percentage is null where the mean size is within the margin. Agreement between methods doesn't show that they're right.", "quantities": [{"quantity": "Si 2p3/2 binding energy from the Fermi level, in eV", "methods_and_checks": ["Plane-wave PAW DFT in VASP 6.6.1, as the difference of total energies with and without a core hole, corrected on a surface for the hole's periodic images. Each functional takes the same structure, which r²SCAN+rVV10 in our DFT code relaxed, mostly from a learned potential's proposal. Each element's binding energies are tied to one measured line, so the functionals' agreement on their size shows little, and it's their changes between members that test them. The runs have a frozen core, and on our test molecules r²SCAN's 2p shifts of Al, Si, P and S were on average 6 to 7% larger than all-electron PySCF's, by up to 0.6 eV, and some metals' were off by as large a share or more. A small shift whose initial- and final-state parts nearly cancel can be off by a larger one. A member with unlike atoms of an element gives the sort that its note names. Unless the quantity names an element, that atom can be of another element from one member to the next, as the one that binds comes first. Outside metals each face has its own zero, its vacuum level, so a change of binding energy between faces includes that of their potentials, and spectra wouldn't show it as it stands. Members can differ in their site and coverage, and their own records have the known errors."], "members": [{"member": "SiH2", "note": "2p3/2 of Si in SiH2, bonded to 2 H, and to 2 Ni and Si of the surface; its sort is unchecked against measurements", "r²SCAN": 99.28, "RPBE": 99.36, "PBEsol": 99.43}, {"member": "SiH3", "note": "2p3/2 of Si in SiH3, bonded to 3 H, and to 2 Ni and Si of the surface; its sort is unchecked against measurements", "r²SCAN": 100.14, "RPBE": 100.15, "PBEsol": 100.17}, {"member": "SiH4", "note": "2p3/2 of Si in SiH4, bonded to 4 H, and to 2 Ni of the surface; its sort is unchecked against measurements", "r²SCAN": 100.16, "RPBE": 100.19, "PBEsol": 100.19}], "agreement": {"margin": 0.1, "all methods": {"on_each_member's_sign": {"agree": 3, "disagree": 0}, "on_each_pair's_order": {"agree": 2, "disagree": 0, "too_close_to_tell": 1}}, "RPBE against r²SCAN": {"on_each_member's_sign": {"agree": 3, "disagree": 0}, "on_each_pair's_order": {"agree": 2, "disagree": 0, "too_close_to_tell": 1}, "mean_difference": 0.04, "mean_absolute_difference_as_percent_of_the_mean_size": 0.0, "mean_absolute_difference_in_changes_between_members_as_percent_of_their_mean_size": 8.0}, "PBEsol against r²SCAN": {"on_each_member's_sign": {"agree": 3, "disagree": 0}, "on_each_pair's_order": {"agree": 2, "disagree": 0, "too_close_to_tell": 1}, "mean_difference": 0.07, "mean_absolute_difference_as_percent_of_the_mean_size": 0.1, "mean_absolute_difference_in_changes_between_members_as_percent_of_their_mean_size": 13.6}}}, {"quantity": "shift of the named atom's line from the free molecule's, in eV", "methods_and_checks": ["Plane-wave PAW DFT in VASP 6.6.1, as the difference of total energies with and without a core hole, corrected on a surface for the hole's periodic images. Each functional takes the same structure, which r²SCAN+rVV10 in our DFT code relaxed, mostly from a learned potential's proposal. Each element's binding energies are tied to one measured line, so the functionals' agreement on their size shows little, and it's their changes between members that test them. The runs have a frozen core, and on our test molecules r²SCAN's 2p shifts of Al, Si, P and S were on average 6 to 7% larger than all-electron PySCF's, by up to 0.6 eV, and some metals' were off by as large a share or more. A small shift whose initial- and final-state parts nearly cancel can be off by a larger one. A member with unlike atoms of an element gives the sort that its note names. Unless the quantity names an element, that atom can be of another element from one member to the next, as the one that binds comes first. Outside metals each face has its own zero, its vacuum level, so a change of binding energy between faces includes that of their potentials, and spectra wouldn't show it as it stands. Members can differ in their site and coverage, and their own records have the known errors."], "members": [{"member": "SiH2", "note": "2p3/2 of Si in SiH2, bonded to 2 H, and to 2 Ni and Si of the surface; counted from free SiH2's Si bonded to 2 H; its sort is unchecked against measurements", "r²SCAN": -4.28, "RPBE": -4.4, "PBEsol": -4.26}, {"member": "SiH4", "note": "2p3/2 of Si in SiH4, bonded to 4 H, and to 2 Ni of the surface; counted from free SiH4's Si bonded to 4 H; its sort is unchecked against measurements", "r²SCAN": -2.22, "RPBE": -2.37, "PBEsol": -2.18}], "agreement": {"margin": 0.1, "all methods": {"on_each_member's_sign": {"agree": 2, "disagree": 0}, "on_each_pair's_order": {"agree": 1, "disagree": 0}}, "RPBE against r²SCAN": {"on_each_member's_sign": {"agree": 2, "disagree": 0}, "on_each_pair's_order": {"agree": 1, "disagree": 0}, "mean_difference": -0.135, "mean_absolute_difference_as_percent_of_the_mean_size": 4.2, "mean_absolute_difference_in_changes_between_members_as_percent_of_their_mean_size": 1.5}, "PBEsol against r²SCAN": {"on_each_member's_sign": {"agree": 2, "disagree": 0}, "on_each_pair's_order": {"agree": 1, "disagree": 0}, "mean_difference": 0.03, "mean_absolute_difference_as_percent_of_the_mean_size": 0.9, "mean_absolute_difference_in_changes_between_members_as_percent_of_their_mean_size": 1.0}}}, {"quantity": "shift from the substrate's own line, of a surface atom that the species has changed, in eV", "methods_and_checks": ["Plane-wave PAW DFT in VASP 6.6.1, as the difference of total energies with and without a core hole, corrected on a surface for the hole's periodic images. Each functional takes the same structure, which r²SCAN+rVV10 in our DFT code relaxed, mostly from a learned potential's proposal. Each element's binding energies are tied to one measured line, so the functionals' agreement on their size shows little, and it's their changes between members that test them. The runs have a frozen core, and on our test molecules r²SCAN's 2p shifts of Al, Si, P and S were on average 6 to 7% larger than all-electron PySCF's, by up to 0.6 eV, and some metals' were off by as large a share or more. A small shift whose initial- and final-state parts nearly cancel can be off by a larger one. A member with unlike atoms of an element gives the sort that its note names. Unless the quantity names an element, that atom can be of another element from one member to the next, as the one that binds comes first. Outside metals each face has its own zero, its vacuum level, so a change of binding energy between faces includes that of their potentials, and spectra wouldn't show it as it stands. Members can differ in their site and coverage, and their own records have the known errors."], "members": [{"member": "SiH2", "note": "2p3/2 of surface Ni bonded to H and 3 Si, and to Si of the species; its sort is unchecked against measurements", "r²SCAN": -0.9, "RPBE": -0.86, "PBEsol": -0.85}, {"member": "SiH3", "note": "2p3/2 of surface Ni bonded to H and 5 Si, and to Si of the species; its sort is unchecked against measurements", "r²SCAN": -0.57, "RPBE": -0.53, "PBEsol": -0.51}, {"member": "SiH4", "note": "2p3/2 of surface Ni bonded to H and 5 Si, and to Si of the species; its sort is unchecked against measurements", "r²SCAN": -0.51, "RPBE": -0.48, "PBEsol": -0.46}], "agreement": {"margin": 0.1, "all methods": {"on_each_member's_sign": {"agree": 3, "disagree": 0}, "on_each_pair's_order": {"agree": 2, "disagree": 0, "too_close_to_tell": 1}}, "RPBE against r²SCAN": {"on_each_member's_sign": {"agree": 3, "disagree": 0}, "on_each_pair's_order": {"agree": 2, "disagree": 0, "too_close_to_tell": 1}, "mean_difference": 0.0367, "mean_absolute_difference_as_percent_of_the_mean_size": 5.6, "mean_absolute_difference_in_changes_between_members_as_percent_of_their_mean_size": 2.6}, "PBEsol against r²SCAN": {"on_each_member's_sign": {"agree": 3, "disagree": 0}, "on_each_pair's_order": {"agree": 2, "disagree": 0, "too_close_to_tell": 1}, "mean_difference": 0.0533, "mean_absolute_difference_as_percent_of_the_mean_size": 8.1, "mean_absolute_difference_in_changes_between_members_as_percent_of_their_mean_size": 2.6}}}]}